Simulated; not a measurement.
{"formula": "HfTe2", "space_group": "P6_3mc", "property": "relaxed structure and formation energy", "method": {"name": "r²SCAN+rVV10", "program": "dft", "known_error": "On layered crystals in our tests, it missed measured formation enthalpies by 0.08 eV per atom and volumes by 1.9% on average. Its competing phases and elements may have used one too. Put on one zero, their energies agreed within 0.13 meV per atom in nine of ten, but about one magnetic run in fifty ended in another state."}, "notes": ["A learned potential took the relaxation's first steps, and DFT finished it. No distortion of lower symmetry was looked for, except any that an order of spins or orbitals brings, so the crystal may be unstable against one.", "The values with spin–orbit coupling rest on a further run, with no atom moved. All the others leave it out.", "The hull is built from a list of measured and predicted phases of these elements, in the same method. Most of those were relaxed by a learned potential and then loosely by DFT, which in a few left the potential's cell as it was.", "In our tests the cohesive energies of 22 transition metals missed by 0.4 eV per atom on average, and a compound carries its elements' errors in proportion.", "A label such as Te1 counts that element's sites, in the structure's order.", "The formation energy is relative to hcp Hf and trigonal Te."], "caution": "Some of these results are doubtful; see the notes after them.", "values": {"formation_energy_eV_per_atom": -0.974, "energy_above_hull_meV_per_atom": 7, "cohesive_energy_eV_per_atom": 4.87, "band_gap_eV": 0.0, "states_at_fermi_level_per_eV_per_atom": 0.14, "unenhanced_sommerfeld_coefficient_mJ_per_K2_per_mol_of_atoms": 0.32, "density_g_per_cm3": 7.66, "volume_Å3_per_atom": 31.35, "magnetic_order": "none", "formation_energy_with_spin_orbit_eV_per_atom": -0.972, "band_gap_with_spin_orbit_eV": 0.0, "states_at_fermi_level_with_spin_orbit_per_eV_per_atom": 0.22, "dimensions_of_bonding": 2, "is_polar": true, "nearest_neighbours_Å": {"Hf–Te": 2.88}, "neighbours": {"Hf": "6 Te (3 at 2.88 and 3 at 2.89 Å) [HfTe₆ octahedron]", "Te1": "3 Hf at 2.89 Å", "Te2": "3 Hf at 2.88 Å"}, "shortest_distances_of_other_pairs_Å": {"Hf–Hf": 3.98}, "lowest_mixture_of_other_formulas": [{"formula": "Hf5Te8", "space_group": "C2/m", "share_of_atoms": 0.619, "formation_energy_eV_per_atom": -0.935, "structure_is_by_analogy": true}, {"formula": "HfTe3", "space_group": "P2_1/m", "share_of_atoms": 0.381, "formation_energy_eV_per_atom": -0.728, "structure_is_from": "the Materials Project"}], "energy_above_that_mixture_meV_per_atom": -118}, "structure": {"cell": {"a": 3.976, "c": 13.743}, "sites": [["Hf", "2b", "1/3", "2/3", 0], ["Te", "2a", 0, 0, 0.1273], ["Te", "2b", "1/3", "2/3", 0.3734]], "relaxed_in": "r²SCAN+rVV10", "before_relaxation": {"source": "a calculated one from the Open Quantum Materials Database", "space_group": "P6_3mc", "cell": {"a": 3.964, "c": 14.138}, "sites": [["Hf", "2b", "1/3", "2/3", 0], ["Te", "2a", 0, 0, 0.126], ["Te", "2b", "1/3", "2/3", 0.3745]]}}, "notes_on_the_results": {"notes": ["The states at the Fermi level are averaged over about 0.1 eV. Its bands overlap so little that this average may be what gives it most of them, so they and the Sommerfeld coefficient are only rough.", "The strongest bonds, judged by their lengths, form layers, and the shortest contact between those is Te–Te at 4.09 Å.", "The crystal lies 7 meV per atom above another structure of this formula, one from the Materials Project in space group P-3m1. That structure has a formation energy of −0.981 eV per atom and 30.8 Å³ per atom, and is listed with 3 atoms in its primitive cell. On its own mesh of k-points, that structure's gap is zero in r²SCAN+rVV10. The Materials Project or the COD lists a sample in that space group.", "No lower state came from starting with parallel spins.", "It has no gap, as the valence and conduction bands overlap, by at least 0.15 eV.", "With spin–orbit coupling it has no gap, as the valence and conduction bands overlap by at least 0.49 eV. Without it there is none, as they overlap by at least 0.15 eV. The two overlaps come from different k-points, so a change in them needn't all be the coupling's.", "Its bands, in r²SCAN+rVV10, touch or overlap only slightly, and that functional can close a real gap."]}, "run_times": {"relaxation_and_ground_state": ["The learned potential PET-MAD, first guess at the structure, which DFT may not use (6 atoms): 10 s on 4 vCPUs (AMD EPYC).", "r²SCAN+rVV10 single point, 4 runs (6 atoms): from 10 s (243 k-points, light settings) to 17 s (243 k-points, spin-polarised, light settings) on 4 vCPUs (AMD EPYC), summing to 53 s.", "r²SCAN+rVV10 relaxation, 2 runs (6 atoms): 16 s (300 k-points, 6 steps) and 17 s (588 k-points, 5 steps) on 16 vCPUs.", "r²SCAN+rVV10 single point with band energies, 2 runs (6 atoms, 300 k-points): 12 s (bands at 123 k-points) and 18 s (bands at 359 k-points) on 16 vCPUs (AMD EPYC).", "r²SCAN+rVV10 single point with band energies (6 atoms, 300 k-points, bands at 13 k-points): 16 s on 4 vCPUs (AMD EPYC).", "r²SCAN+rVV10 single point with density of states (6 atoms, 192 k-points, 1,536-point k-mesh for the density of states): 24 s on 4 vCPUs (AMD EPYC).", "r²SCAN+rVV10+SOC single point with density of states (6 atoms, 192 k-points, 1,536-point k-mesh for the density of states): 31 s on 16 vCPUs (AMD EPYC).", "r²SCAN+rVV10+SOC single point with band energies (6 atoms, 192 k-points, bands at 10 k-points): 15 s on 16 vCPUs (AMD EPYC).", "Together these used 36 vCPU-minutes."]}}